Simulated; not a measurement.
{"property": "migration barrier, by several methods", "host": "HfO2", "host_structure": "polar orthorhombic", "defect": "interstitial Zr", "charge": 2, "unpaired_electrons": 2, "definition": "The highest point of the lowest path that was found on which the guest can travel without end in at least one direction, counted from the defect's lowest form (a form is a relaxed local minimum), at a fixed charge and spin. As for diffusion in equilibrium, the path needn't pass through that form, though a guest that starts there has to get out of it first. The guest may take a host atom's site while that atom stays beside it (within 3.3 Å for the lowest form, unless the path has a lower one, and about 4.7 Å on the way, or 0.3 Å more in the larger cell). It leaves out the energy to form the defect, and any trapping at others. That path is r²SCAN's, for travel within the (0 1 0) plane, to within about 0.05 eV. A rough first look in r²SCAN tried the charges +4, +3 and +2. This one was taken as the lowest of those over part of the gap. It needn't be the stable one at a given Fermi level.", "in_every_method": "The structures are r²SCAN's, in fixed supercells on the host's r²SCAN lattice, and the other methods' values are at those. A method shares the doubts of those that it builds on. There is no zero-point, thermal or spin–orbit term, and the two functionals have no added dispersion term. The number of unpaired electrons is held. A charged cell has a uniform background, and no correction, which would nearly cancel in a barrier.", "check_against_measurements": "The only measured barriers of interstitials in oxides were of H, Li and He in TiO₂, SnO₂ and In₂O₃. The methods agreed far better with each other than with those. The search can miss a lower form or path, which no later method would mend, and a measured barrier can include trapping or be along a harder direction.", "methods": [{"method": "r²SCAN", "program": "dft", "how": "Plane-wave PAW DFT, on the host's r²SCAN lattice, with the supercell fixed and all atoms free. Forms were relaxed from many starts and joined by climbing-image elastic bands, in r²SCAN at 420 eV, in 96 sites with one mean-value k-point. The search then went on from its low forms and hops in 288 sites with the Γ point. In all it took 324 relaxations and 271 bands in r²SCAN. r²SCAN's barrier is from single points on the deciding structures, at 520 eV with one mean-value k-point. Those runs were made earlier, and aren't among the times below.", "known_error": "It missed 5 measured barriers in oxides by 0.42 eV on average (at worst 1.16 too low).", "doubts": ["Some of these results are doubtful; see the notes after them."], "barrier_eV": 2.7, "notes_on_the_results": {"doubts": ["The search reached its limit of time before it had tried every likely hop, so a lower path is likelier than usual.", "r²SCAN's barrier changed by +0.51 eV from the smaller supercell to the larger, so it may not be converged in the cell's size.", "If the spin changes on the way, to 0 unpaired electrons, the barrier in r²SCAN could be as low as 2.00 eV. The crossing between the spins wasn't calculated.", "If the spin changes on the way, to 0 unpaired electrons, the barrier in HSE06 could be as low as 2.05 eV. The crossing between the spins wasn't calculated. That was in the earlier runs, in which HSE06 also relaxed the structures."]}}, {"method": "HSE06", "program": "dft", "how": "r²SCAN's value, plus the change from r²SCAN to HSE06 in self-consistent single points, in 96 sites at 520 eV with one mean-value k-point.", "known_error": "It missed 5 measured barriers in oxides by 0.44 eV on average (at worst 1.17 too low).", "doubts": ["Some of these results are doubtful; see the notes after them."], "barrier_eV": 2.84, "notes_on_the_results": {"doubts": ["r²SCAN's value in the smaller cell, where this and the later corrections are taken, differs from the larger cell's by 0.40 eV."]}}, {"method": "RPA+ on r²SCAN's orbitals", "program": "dft", "how": "r²SCAN's value, plus the change from r²SCAN to exact exchange with random-phase correlation and a local short-range correction, evaluated once on r²SCAN's orbitals. That is for the whole cell of 96 sites at 500 eV, without the cores' correlation, at the one k-point (½, ½, 0).", "known_error": "It missed 5 measured barriers in oxides by 0.47 eV on average (at worst 1.16 too low). Another k-point moved its change by up to 0.24 eV in a test with a small gap, and by 0.03 or less in four others.", "barrier_eV": 2.81, "each_run_with_its_scf": ["43.1 minutes on 60 vCPUs, with 55 GiB", "81.4 minutes on 60 vCPUs, with 55 GiB"]}, {"method": "RPA+ on HSE06's orbitals", "program": "dft", "how": "HSE06's value, plus the change from HSE06 to exact exchange with random-phase correlation and a local short-range correction, evaluated once on HSE06's orbitals. That is for the whole cell of 96 sites at 500 eV, without the cores' correlation, at the one k-point (½, ½, 0).", "known_error": "It missed 5 measured barriers in oxides by 0.47 eV on average (at worst 1.16 too low). Other k-points moved its change by up to 0.05 eV in five hops in Si and Ge.", "barrier_eV": 2.83, "each_run_with_its_scf": ["108.0 minutes on 60 vCPUs, with 76 GiB", "59.9 minutes on 60 vCPUs, with 76 GiB"]}, {"method": "CCSD(T) embedded in RPA+", "program": "dft", "how": "The value in RPA+ on HSE06's orbitals, plus the change when coupled cluster with singles, doubles and perturbative triples replaces it for a region around the defect, in the same cell and at the same k-point. It keeps about 8 to 11 virtual natural orbitals for each occupied one, with an MP2 correction for more. The rest of the crystal stays in RPA+.", "known_error": "It missed 5 measured barriers in oxides by 0.46 eV on average (at worst 1.13 too low). A larger region or more virtual orbitals moved it by up to 0.03 eV in five simple closed-shell hops.", "why_null": "It wasn't run, since a region of whole shells, with all the nearest neighbours of the atoms that change, would have over about 33 occupied orbitals, the limit that was set for these machines' memory.", "barrier_eV": null}], "structures": {"about": "r²SCAN's places in the smaller cell, in Å, of the atoms near the change, at the minimum and then at the saddle, where like atoms are paired by nearness. The saddle needn't lie beside the minimum, so the arrows needn't show a single hop, and an atom's periodic image may be nearer to the guest than the place that is shown.", "unit_cell_ang": [[5.246, 0.0, 0.0], [0.0, 5.03, 0.0], [0.0, 0.0, 5.059]], "supercell_ang": [[10.493, 0.0, 0.0], [5.246, 10.061, 0.0], [5.246, 0.0, 10.118]], "atoms": ["Zr 0.00 0.00 0.00 → -0.78 -0.02 -1.06", "O 1.00 -1.20 -1.35 → 0.83 -0.92 -0.35", "O -1.07 1.17 -1.44 → -0.47 1.85 -1.84", "O -0.65 -1.42 -3.58 → -0.60 -1.33 -2.88", "Hf 0.35 0.20 -2.91 → 0.54 0.39 -3.29", "Hf -0.01 -2.76 -0.27 → -0.06 -2.74 -0.09", "Hf -0.08 2.77 -0.10 → -0.02 2.82 -0.08", "Hf -0.05 -2.46 -5.29 → -0.02 -2.47 -5.25", "O -1.65 -1.42 -0.88 → -1.97 -1.70 -0.56", "Hf -2.32 -2.45 -2.73 → -2.39 -2.47 -2.69", "Hf -2.34 2.56 -2.73 → -2.25 2.62 -2.74", "Hf 2.79 0.17 -0.17 → 2.67 0.17 -0.16", "O -1.41 1.26 1.09 → -1.30 1.12 0.80", "O -0.57 -1.44 1.54 → -0.57 -1.59 1.76", "O 1.21 1.54 1.14 → 1.32 1.57 0.93", "Hf -2.86 0.25 -0.19 → -3.18 0.00 0.09", "O -1.82 3.55 -0.92 → -1.86 3.57 -0.84", "O 1.50 1.36 -1.41 → 1.86 1.13 -1.74", "O -1.25 1.23 -3.97 → -1.25 1.24 -4.10", "O 1.57 -3.61 -1.49 → 1.48 -3.43 -1.44", "O -1.28 -3.82 -4.01 → -1.25 -3.67 -3.99", "O 2.06 -0.79 -3.62 → 2.16 -0.78 -3.58", "O 1.92 -0.82 1.49 → 2.15 -0.70 1.82", "O 3.51 -1.50 -0.96 → 3.40 -1.53 -0.90", "Hf 2.85 -2.43 -2.71 → 2.93 -2.44 -2.75", "O -0.60 3.59 -3.45 → -0.63 3.71 -3.65", "O -3.18 -0.75 -3.38 → -3.15 -0.78 -3.50", "Hf 0.28 0.19 2.68 → 0.31 0.16 2.26", "O -3.75 1.63 -1.46 → -3.29 1.29 -1.54", "O -1.77 -1.42 -6.08 → -1.75 -1.44 -5.92", "O 1.32 -3.44 -4.00 → 1.33 -3.39 -3.97", "O 0.83 4.28 -0.98 → 0.82 4.32 -1.01", "O 0.84 -0.76 -5.99 → 0.67 -0.56 -5.61", "O 1.34 -3.49 1.06 → 1.37 -3.48 1.13", "Hf -2.59 0.21 -5.19 → -2.71 0.27 -5.31", "O -1.14 -3.91 -1.51 → -1.17 -3.93 -1.47", "O 1.36 1.64 -4.01 → 1.53 1.90 -4.19"]}, "run_times": ["r²SCAN single point, in the DFT code, 2 runs (97 atoms): 27 to 30 s each on 16 vCPUs (AMD EPYC).", "HSE06 single point, in the DFT code, 2 runs (97 atoms): 193 to 235 s each on 16 vCPUs (AMD EPYC).", "RPA+ single point on r²SCAN's orbitals, in the DFT code, 2 runs (97 atoms): 2,590 to 4,885 s each on 60 vCPUs (AMD EPYC, Intel Xeon).", "RPA+ single point on HSE06's orbitals, in the DFT code, 2 runs (97 atoms): 3,596 to 6,483 s each on 60 vCPUs (AMD EPYC, Intel Xeon)."]}